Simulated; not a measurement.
{"material": "amorphous SiO₂/largely crystalline HfO₂ with an oxide layer of 75% Mg and 25% W", "family": "dipole layers between amorphous silica and largely crystalline hafnia", "design": {"dopant": "Mg", "codopant": "W", "share": 25}, "added_cations_1e14_per_cm2": {"Mg": 5.44, "W": 1.81}, "method": "Learned potentials made this structure. NEP89 quenched the two films, and PET-MAD relaxed them, and then, with every mass set to 25 u, melted the middle of the stack at 5000 K, held it at 3200 K for 4.5 ps, cooled it to 1400 K in 9 ps and then to 100 K, and relaxed it. r²SCAN at 500 eV (PAW, Γ point, dipole correction) then relaxed it for up to 12 steps, towards 0.12 eV/Å. Atoms tagged 0 stayed where the potentials put them, and those tagged 2 moved as one body. The undoped stacks' and crystalline oxides' values were calculated beforehand in the DFT code, with the same PAW files. A threshold shift is the vacuum step of a blank, which is the same stack with a layer of HfO₂, less this stack's.", "check_against_measurements": "This method missed its check: for six elements, differences between mean shifts were 0.32 V off, where 0.25 was allowed and predicting no change gives 0.44. That supports a large change's direction, and not its size. The other quantities are unchecked. No measured shift was compared for W.", "limits": "There is no silicon channel, gate metal or fixed charge, and the layer was put at the interface by hand. The potentials have no explicit long-range electrostatics. PET-MAD's energies favour large dipoles more than r²SCAN's do, so it probably exaggerates differences between layers. The slab's free faces can set its gap. The melt's height is fixed by an assumed volume for each oxide, which the added thickness mostly repeats.", "note": "This is one small glass. Its step scatters from glass to glass by 0.6 to 1.2 V, depending on the layer, so only the mean of many is a prediction. A state's shares are as the DFT code divides it among the atoms, and another division would give other shares.", "zero_of_the_shifts": "The blank only adds HfO₂ to HfO₂, which should shift nothing, yet its vacuum step lies 0.26 ± 0.05 V from that of the stack with no layer, for an unknown cause. So the zero of these shifts is unsure by about that much, and those from the blank were mostly more negative than the measured ones. This layer's mean shift is negative from the blank and positive from the stack with no layer, so the calculation doesn't show which way it moves a threshold.", "threshold_shift_of_all_cells_V": {"mean": -0.252, "standard_error": 0.067, "cells": 127, "mean_from_the_stack_with_no_layer": 0.016}, "r2SCAN": {"vacuum_step_hafnia_less_silica_eV": 0.722, "slab_gap_eV": 2.908, "highest_filled_state_shares": {"Si": 0.0, "O": 0.96, "Hf": 0.04, "W": 0.0, "Mg": 0.0}, "lowest_empty_state_shares": {"Si": 0.0, "O": 0.39, "Hf": 0.07, "W": 0.54, "Mg": 0.0}, "threshold_shift_V": -1.119, "largest_force_left_eV_per_angstrom": 0.063, "dopants": {"Mg": {"effective_coordination_number": 4.53, "oxygen_bond_angstrom": 2.035, "share_of_its_oxygens_on_Si": 0.5, "share_of_its_oxygens_on_Hf": 0.71}, "W": {"effective_coordination_number": 4.7, "oxygen_bond_angstrom": 1.837, "share_of_its_oxygens_on_Si": 0.2, "share_of_its_oxygens_on_Hf": 0.6}}, "Si_O_Si_bridges": 41, "oxygens_on_one_Si": 15, "O_O_bonds": 0}, "structure_from_the_learned_potentials": {"cell_angstrom": [10.5, 10.5, 30.0], "elements": "Si O O Si Si Si Si O O Si Si O Si O O O O O O Si O O Si O O O O Si O Si O Si O O O O O O Si O O O Si O Si O Si Si O Si O Si Si O O Si O O O O O O O Si O Si O O O O O O O O O O Hf O O O O O O Hf Hf O Hf Hf Hf Hf O Hf O O Hf Hf Hf O O O O O O Hf Hf O O O O O O O Hf O O Hf O O O O O Hf O Hf O O O O O O O Hf O Hf O Hf Hf O O O Hf O Hf Hf W O O O O Mg O Mg O Mg O O O Mg W Mg O O Mg O", "tags": "11100111110010101000110110011010100010101011100001110010100110110111010111121121121111111211121121112122112111212211122121112212122112112111221111111111111111111111", "positions_angstrom": [[1.047, 0.979, 14.0], [4.214, 4.536, 11.093], [4.831, 6.613, 13.133], [3.596, 3.694, 6.851], [5.059, 10.08, 8.671], [7.406, 4.54, 12.328], [4.379, 5.067, 12.672], [9.545, 9.762, 12.533], [3.726, 6.04, 15.876], [1.133, 7.193, 12.016], [6.963, 6.134, 8.438], [6.933, 4.547, 8.729], [9.94, 9.235, 11.046], [4.485, 0.013, 5.461], [5.147, 3.306, 15.753], [4.47, 0.942, 7.975], [0.609, 7.262, 15.359], [0.477, 1.61, 8.118], [4.698, 9.013, 7.523], [1.615, 8.083, 7.31], [5.929, 4.382, 13.068], [10.094, 5.66, 9.604], [4.222, 6.594, 6.804], [0.056, 3.846, 11.673], [7.76, 3.666, 11.037], [10.227, 4.294, 7.46], [6.672, 10.283, 8.837], [5.637, 9.926, 11.556], [6.694, 0.516, 11.949], [5.058, 1.201, 6.458], [8.549, 4.136, 13.412], [3.952, 9.093, 6.059], [9.996, 10.434, 9.954], [4.401, 7.62, 5.523], [2.312, 8.982, 6.101], [0.42, 6.954, 7.237], [10.209, 7.085, 12.756], [8.428, 6.353, 7.736], [4.232, 3.271, 10.002], [5.656, 6.439, 7.546], [0.908, 8.488, 11.027], [4.059, 3.789, 8.399], [3.401, 1.165, 12.182], [3.419, 1.998, 10.761], [7.136, 3.223, 9.599], [4.502, 2.638, 6.007], [7.608, 0.792, 7.939], [0.862, 3.185, 7.935], [8.03, 2.126, 8.81], [7.366, 7.482, 11.107], [1.884, 0.802, 12.571], [0.661, 4.762, 10.462], [9.959, 5.845, 7.976], [2.048, 3.235, 6.835], [8.722, 8.208, 10.66], [10.395, 0.1, 8.372], [6.679, 7.0, 9.751], [1.39, 3.783, 9.362], [3.802, 5.15, 6.203], [4.712, 9.744, 10.189], [4.215, 10.156, 12.477], [8.996, 0.065, 7.509], [9.171, 3.886, 17.114], [7.13, 5.728, 17.576], [0.916, 9.347, 8.111], [10.096, 3.565, 13.205], [5.704, 2.604, 9.96], [6.311, 8.46, 11.896], [6.688, 1.162, 6.622], [1.597, 5.882, 11.151], [2.917, 7.122, 7.719], [7.473, 6.156, 12.075], [3.625, 10.273, 20.437], [1.473, 3.688, 19.936], [0.648, 2.031, 17.696], [6.811, 0.31, 24.539], [6.452, 6.648, 14.531], [5.834, 8.1, 15.76], [8.741, 6.087, 22.899], [9.151, 7.659, 20.761], [0.271, 4.511, 14.331], [10.005, 4.046, 22.158], [6.69, 4.181, 18.096], [8.002, 2.697, 18.344], [9.276, 7.69, 18.656], [8.083, 0.959, 17.412], [9.768, 8.423, 14.223], [5.476, 6.822, 19.836], [0.305, 2.452, 21.23], [5.338, 5.887, 23.409], [3.396, 8.691, 15.523], [5.662, 2.356, 21.621], [2.361, 10.317, 18.057], [3.651, 9.478, 23.367], [7.048, 10.276, 19.699], [10.408, 5.992, 21.52], [7.677, 7.665, 22.193], [10.18, 1.938, 13.545], [2.004, 1.798, 14.931], [2.436, 7.59, 17.628], [6.723, 4.888, 24.383], [9.106, 10.257, 19.833], [0.443, 7.588, 22.663], [5.571, 9.929, 23.349], [2.71, 8.702, 19.439], [6.5, 8.545, 20.638], [7.485, 2.753, 22.45], [6.216, 6.181, 21.631], [7.347, 6.411, 19.125], [3.571, 7.622, 20.932], [2.063, 2.55, 22.284], [10.333, 5.862, 19.365], [2.815, 0.622, 22.112], [6.136, 7.957, 23.519], [8.322, 7.051, 14.494], [7.054, 9.983, 16.517], [4.207, 5.155, 19.683], [6.456, 0.342, 21.732], [4.697, 4.174, 22.386], [10.316, 9.101, 17.476], [3.584, 6.618, 23.911], [3.065, 4.22, 21.097], [4.036, 2.349, 20.4], [0.274, 0.304, 18.559], [8.619, 9.344, 22.81], [9.963, 0.878, 22.254], [1.134, 0.761, 20.334], [8.976, 2.474, 24.489], [3.119, 4.7, 13.59], [1.912, 5.713, 21.877], [4.531, 1.364, 22.936], [0.299, 4.134, 18.293], [8.644, 6.436, 17.166], [8.253, 1.003, 23.37], [3.612, 2.651, 17.72], [10.263, 9.426, 21.538], [8.377, 4.13, 23.584], [9.524, 2.868, 19.6], [0.781, 8.597, 19.835], [6.763, 1.916, 19.828], [2.534, 7.746, 22.667], [1.53, 9.677, 22.415], [3.919, 1.058, 18.771], [1.834, 5.672, 14.929], [5.495, 2.038, 14.63], [5.612, 0.172, 18.216], [2.218, 7.343, 13.194], [0.664, 10.025, 14.664], [4.594, 8.285, 18.509], [3.744, 8.399, 13.53], [7.211, 2.042, 14.253], [9.046, 5.266, 15.55], [5.452, 6.243, 17.628], [8.193, 0.56, 13.269], [7.596, 8.889, 18.103], [4.279, 2.084, 13.216], [1.526, 4.616, 16.695], [4.688, 4.276, 17.812], [4.118, 7.557, 16.794], [2.098, 2.663, 16.543], [5.409, 0.491, 15.521], [6.94, 5.334, 15.865], [1.441, 8.902, 16.294], [8.207, 9.759, 14.9]]}, "structure_after_r2SCAN": {"cell_angstrom": [10.5, 10.5, 30.0], "elements": "Si O O Si Si Si Si O O Si Si O Si O O O O O O Si O O Si O O O O Si O Si O Si O O O O O O Si O O O Si O Si O Si Si O Si O Si Si O O Si O O O O O O O Si O Si O O O O O O O O O O Hf O O O O O O Hf Hf O Hf Hf Hf Hf O Hf O O Hf Hf Hf O O O O O O Hf Hf O O O O O O O Hf O O Hf O O O O O Hf O Hf O O O O O O O Hf O Hf O Hf Hf O O O Hf O Hf Hf W O O O O Mg O Mg O Mg O O O Mg W Mg O O Mg O", "tags": "11100111110010101000110110011010100010101011100001110010100110110111010111121121121111111211121121112122112111212211122121112212122112112111221111111111111111111111", "positions_angstrom": [[1.132, 1.128, 13.903], [4.256, 4.588, 11.0], [4.905, 6.68, 12.959], [3.596, 3.694, 6.851], [5.059, 10.08, 8.671], [7.458, 4.588, 12.286], [4.435, 5.14, 12.565], [9.632, 9.853, 12.454], [3.827, 6.25, 15.677], [1.224, 7.291, 11.9], [6.963, 6.134, 8.438], [6.933, 4.547, 8.729], [9.989, 9.269, 10.994], [4.485, 0.013, 5.461], [5.281, 3.498, 15.561], [4.47, 0.942, 7.975], [0.738, 7.447, 15.234], [0.477, 1.61, 8.118], [4.698, 9.013, 7.523], [1.615, 8.083, 7.31], [5.964, 4.403, 12.953], [10.105, 5.687, 9.593], [4.222, 6.594, 6.804], [0.12, 3.935, 11.644], [7.823, 3.694, 11.008], [10.227, 4.294, 7.46], [6.672, 10.283, 8.837], [5.707, 9.995, 11.506], [6.786, 0.585, 11.808], [5.058, 1.201, 6.458], [8.625, 4.27, 13.363], [3.952, 9.093, 6.059], [9.989, 10.488, 9.932], [4.401, 7.62, 5.523], [2.312, 8.982, 6.101], [0.42, 6.954, 7.237], [10.322, 7.201, 12.669], [8.428, 6.353, 7.736], [4.26, 3.29, 9.975], [5.656, 6.439, 7.546], [0.964, 8.558, 10.885], [4.059, 3.789, 8.399], [3.446, 1.237, 12.104], [3.423, 2.02, 10.657], [7.156, 3.228, 9.604], [4.502, 2.638, 6.007], [7.608, 0.792, 7.939], [0.862, 3.185, 7.935], [8.03, 2.126, 8.81], [7.412, 7.536, 11.07], [1.933, 0.858, 12.472], [0.712, 4.823, 10.43], [9.959, 5.845, 7.976], [2.048, 3.235, 6.835], [8.766, 8.246, 10.61], [10.395, 0.1, 8.372], [6.7, 7.038, 9.73], [1.39, 3.783, 9.362], [3.802, 5.15, 6.203], [4.732, 9.721, 10.182], [4.306, 10.267, 12.433], [8.996, 0.065, 7.509], [9.271, 4.145, 16.911], [7.229, 5.96, 17.374], [0.916, 9.347, 8.111], [10.168, 3.688, 13.175], [5.728, 2.609, 9.956], [6.396, 8.536, 11.886], [6.688, 1.162, 6.622], [1.669, 5.964, 11.041], [2.917, 7.122, 7.719], [7.513, 6.206, 12.027], [3.723, 10.502, 20.205], [1.588, 3.935, 19.707], [0.728, 2.26, 17.48], [6.924, 0.565, 24.306], [6.536, 6.86, 14.339], [5.904, 8.324, 15.523], [8.854, 6.341, 22.666], [9.263, 7.912, 20.533], [0.35, 4.664, 14.254], [10.118, 4.301, 21.924], [6.78, 4.419, 17.886], [8.103, 2.942, 18.131], [9.372, 7.91, 18.442], [8.163, 1.203, 17.2], [9.87, 8.583, 14.152], [5.591, 7.072, 19.632], [0.414, 2.707, 21.009], [5.452, 6.141, 23.175], [3.473, 8.922, 15.354], [5.767, 2.625, 21.399], [2.454, 10.526, 17.821], [3.765, 9.733, 23.134], [7.167, 10.537, 19.5], [10.516, 6.245, 21.304], [7.791, 7.919, 21.96], [10.253, 2.063, 13.478], [2.122, 1.987, 14.756], [2.54, 7.768, 17.454], [6.836, 5.143, 24.149], [9.219, 10.523, 19.619], [0.556, 7.842, 22.43], [5.684, 10.184, 23.115], [2.813, 8.932, 19.226], [6.601, 8.797, 20.418], [7.598, 3.008, 22.216], [6.335, 6.424, 21.395], [7.461, 6.637, 18.924], [3.691, 7.865, 20.706], [2.176, 2.804, 22.05], [10.441, 6.119, 19.135], [2.928, 0.876, 21.878], [6.25, 8.212, 23.286], [8.403, 7.253, 14.306], [7.124, 10.208, 16.352], [4.314, 5.403, 19.464], [6.57, 0.597, 21.498], [4.81, 4.428, 22.152], [10.394, 9.317, 17.259], [3.698, 6.873, 23.678], [3.167, 4.466, 20.882], [4.141, 2.578, 20.178], [0.377, 0.53, 18.342], [8.733, 9.599, 22.577], [10.077, 1.133, 22.021], [1.264, 1.036, 20.087], [9.089, 2.728, 24.255], [3.166, 4.806, 13.473], [2.025, 5.967, 21.643], [4.645, 1.619, 22.702], [0.395, 4.376, 18.102], [8.713, 6.693, 16.935], [8.366, 1.257, 23.136], [3.728, 2.877, 17.501], [10.376, 9.677, 21.324], [8.49, 4.384, 23.351], [9.621, 3.131, 19.388], [0.886, 8.87, 19.604], [6.878, 2.182, 19.61], [2.648, 8.0, 22.433], [1.643, 9.931, 22.182], [4.01, 1.288, 18.554], [1.93, 5.845, 14.798], [5.59, 2.232, 14.43], [5.716, 0.426, 18.026], [2.33, 7.475, 13.042], [0.746, 10.202, 14.586], [4.704, 8.553, 18.273], [3.84, 8.514, 13.425], [7.305, 2.186, 14.032], [9.105, 5.459, 15.36], [5.566, 6.502, 17.419], [8.284, 0.675, 13.145], [7.684, 9.131, 17.916], [4.33, 2.222, 13.046], [1.674, 4.823, 16.546], [4.779, 4.514, 17.615], [4.208, 7.777, 16.604], [2.194, 2.871, 16.362], [5.48, 0.7, 15.33], [7.012, 5.549, 15.654], [1.56, 9.119, 16.157], [8.303, 9.936, 14.769]]}, "run_times": ["melt and quench of 2 cells with the learned potential PET-MAD, 64 runs (164 atoms): 1,999 to 5,488 s each on 4 vCPUs (AMD EPYC, Intel Xeon).", "r²SCAN relaxation, 128 runs (164 atoms): 104 to 896 s each on 16 vCPUs (AMD EPYC, Intel Xeon).", "HSE06 single point, 4 runs (164 atoms): 408 to 715 s each on 16 vCPUs (AMD EPYC, Intel Xeon)."]}